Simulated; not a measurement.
{"formula": "Tl6SeI2Br2", "space_group": "C2/m", "property": "electric field gradients and quadrupole couplings", "method": {"name": "r²SCAN+rVV10", "program": "dft", "known_error": "In our tests on 74 crystals, 83 quadrupole couplings of various elements lay typically 10% from the measured ones, and within 25% four times in five, though small ones can be far off."}, "notes": ["The gradients are for atoms at rest. Vzz is the tensor's principal value of largest size. A coupling is the size of eQVzz/h, for the isotope's tabulated quadrupole moment Q (Stone, IAEA, INDC(NDS)-0833, 2021). A site's number counts its element's sites in the structure's order.", "Spin–orbit coupling is left out, which can move the gradients at and beside Tl and I. In our tests it moved some heavy elements' by next to nothing, and Bi's in Bi₂Se₃ by over half.", "We haven't compared a gradient at Tl1 and Tl2 with measurement, so the known error doesn't cover it.", "The remaining notes are on the crystal's structure and ground state.", "Without spin–orbit coupling, the gap in r²SCAN+rVV10 of a halide of Tl or Pb is typically about 10% too narrow.", "With spin–orbit coupling a gap in r²SCAN+rVV10 is usually too narrow, so it needn't be nearer the real one than the gap without."], "caution": "The crystal's structure or ground state is in some doubt; see the notes after the results.", "structure": {"cell": {"a": 7.066, "b": 14.469, "c": 8.354, "beta": 114.99}, "sites": [["Tl", "4i", 0.2742, 0, 0.8108], ["Tl", "8j", 0.3069, 0.1408, 0.2605], ["Se", "2a", 0, 0, 0], ["I", "4h", 0, 0.1514, 0.5], ["Br", "4g", 0, 0.288, 0]], "relaxed_in": "r²SCAN+rVV10", "starting_structure": "a calculated one from the Alexandria database"}, "values": {"sites": {"Tl1": {"Vzz_1e21_V_per_m2": -15.2, "asymmetry": 0.43}, "Tl2": {"Vzz_1e21_V_per_m2": -13.7, "asymmetry": 0.45}, "Se": {"Vzz_1e21_V_per_m2": 9.18, "asymmetry": 0.41}, "I": {"Vzz_1e21_V_per_m2": -6.51, "asymmetry": 0.49, "isotope": "127I", "quadrupole_coupling_size_MHz": 108, "highest_NQR_line_MHz": 31.2}, "Br": {"Vzz_1e21_V_per_m2": -6.56, "asymmetry": 0.19, "Vzz_axis": "at 62° to its shortest bond (to Tl)", "isotope": "79Br", "quadrupole_coupling_size_MHz": 48.9, "highest_NQR_line_MHz": 24.6}}}, "ground_state": {"method": "r²SCAN+rVV10", "program": "dft", "energy_above_hull_meV_per_atom": 53, "magnetic_order": "none"}, "notes_on_the_results": {"notes": ["By Löwdin's projections, Br's p orbital along the axis of Vzz holds 1.81 electrons, and the two across it 1.76 each on average. These counts move charge from anions to cations, so they compare only between sites with like neighbours, and to about 0.03 electron. In our tests an imbalance of under 0.2 electron followed the gradient poorly.", "The remaining notes are on the crystal's structure and ground state.", "The crystal's relaxation moved far from the starting structure."]}, "run_times": {"this_property": ["r²SCAN+rVV10 single point with electric field gradients (11 atoms, 108 k-points): 16 s on 16 vCPUs (Intel Xeon).", "r²SCAN+rVV10 single point (11 atoms, 108 k-points): 24 s on 16 vCPUs (Intel Xeon).", "Together these used 11 vCPU-minutes."]}}